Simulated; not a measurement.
{"formula": "Cu3PS4", "space_group": "Pmn2_1", "property": "electronic permittivity and Born charges", "method": {"name": "HSE06 perturbation theory, with the ions held, on the structure from r²SCAN", "program": "dft", "known_error": "In our tests of HSE06 on 19 crystals without moments, the electronic permittivity was typically 2% from the measured one, and at worst 35% too low."}, "notes": ["The indices and the reflectance, at normal incidence, hold well below the gap and above the vibrations, and the polarisability is by Clausius and Mossotti's relation. A single permittivity is a mean over directions, and the single index and the reflectance follow from the mean electronic permittivity. The principal indices are listed lowest first, and the birefringence is their spread.", "Tensors have x along a and y in the plane of a and b, and a Born tensor is that of the atom at its site's listed position, with a row for each direction of the field. An element's sites are numbered in the structure's order.", "The structure's stability wasn't tested in HSE06.", "The remaining notes are on the crystal's structure and ground state.", "r²SCAN puts Cu's and Ag's filled d levels too high, so such a compound's gap is typically 0.6 to 1.1 eV too narrow, and can close."], "caution": "Some of these results are doubtful; see the notes after them.", "structure": {"cell": {"a": 7.219, "b": 6.291, "c": 6.039}, "sites": [["Cu", "2a", 0, 0.1514, 0], ["Cu", "4b", 0.247, 0.3248, 0.4923], ["P", "2a", 0, 0.8256, 0.5026], ["S", "2a", 0, 0.1355, 0.6231], ["S", "2a", 0, 0.8213, 0.1581], ["S", "4b", 0.2372, 0.668, 0.6182]], "relaxed_in": "r²SCAN", "starting_structure": "a measured one from the Crystallography Open Database"}, "values": {"electronic_permittivity": 7.17, "refractive_index": 2.68, "principal_refractive_indices": [2.651, 2.657, 2.723], "birefringence": 0.072, "reflectance_below_the_gap": 0.208, "electronic_polarisability_Å3_per_formula_unit": 22.0, "electronic_permittivity_tensor": [[7.03, 0, 0], [0, 7.06, 0], [0, 0, 7.42]], "born_charges_e": [{"site": "Cu1", "mean": 0.7, "tensor": [[0.84, 0, 0], [0, 0.54, -0.05], [0, 0, 0.72]]}, {"site": "Cu2", "mean": 0.66, "tensor": [[0.61, 0.1, 0.07], [-0.01, 0.73, -0.04], [-0.02, 0.03, 0.65]]}, {"site": "P", "mean": 2.81, "tensor": [[2.9, 0, 0], [0, 2.52, 0.06], [0, 0.08, 3.01]]}, {"site": "S1", "mean": -1.18, "tensor": [[-0.67, 0, 0], [0, -1.86, -0.46], [0, -0.36, -1.02]]}, {"site": "S2", "mean": -1.2, "tensor": [[-0.71, 0, 0], [0, -0.84, -0.05], [0, -0.05, -2.06]]}, {"site": "S3", "mean": -1.23, "tensor": [[-1.79, 0.5, -0.29], [0.45, -0.91, 0.19], [-0.28, 0.08, -0.97]]}]}, "ground_state": {"method": "r²SCAN", "program": "dft", "energy_above_hull_meV_per_atom": 0, "magnetic_order": "none"}, "notes_on_the_results": {"notes": ["The field's k-mesh was a little too coarse. So the response is corrected by two thirds of the change that r²SCAN shows from that mesh to a converged one, since HSE06's electronic permittivity changed by about that share in our tests. Uncorrected, its mean is 7.00.", "Where the gap without exact exchange is narrow or closed, as it is here, HSE06's electronic permittivity can be far off."]}, "run_times": {"this_property": ["HSE06 single point (16 atoms, 36 k-points): 1.7 min on 16 vCPUs (Intel Xeon).", "HSE06 DFPT permittivity and Born charges with their ground state (16 atoms, 36 k-points): 13 min on 16 vCPUs (AMD EPYC).", "r²SCAN DFPT permittivity and Born charges with their ground state, 2 runs (16 atoms): 1.9 min (36 k-points) and 3.6 min (96 k-points, 800-point k-mesh for the field's response in a reduced basis) on 16 vCPUs.", "Together these used 5.5 vCPU-hours."]}}